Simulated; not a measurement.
{"formula": "CrTe2", "space_group": "P6_3/mmc", "property": "band gap", "method": {"name": "HSE06, without phonons or spin–orbit coupling", "program": "dft", "known_error": "In our tests HSE06 left no gap in two magnets that are measured to have one of about 1 eV or more."}, "notes": ["The calculation keeps the crystal's symmetry, so it could miss a gap that needs orbitals or charges to order, or atoms to pair.", "The remaining notes are on the crystal's structure and ground state.", "A non-collinear magnetic order, of which none was calculated, may be lower.", "r²SCAN+rVV10 can give a metal moments that are too large, or that the real one lacks, and can choose the wrong order.", "r²SCAN's large moments on Cr made several metals' volumes over 5% too large in our tests."], "caution": "The crystal's structure or ground state is in some doubt; see the notes after the results.", "structure": {"cell": {"a": 3.654, "c": 13.373}, "sites": [["Cr", "2c", "1/3", "2/3", 0.25], ["Te", "4f", "1/3", "2/3", 0.6231]], "relaxed_in": "r²SCAN+rVV10", "starting_structure": "a guess, made by putting other elements into a known structure and scaling its cell"}, "values": {"band_gap_eV": 0.0}, "ground_state": {"method": "r²SCAN+rVV10", "program": "dft", "energy_above_hull_meV_per_atom": 170, "band_gap_eV": 0.0, "band_gap_with_spin_orbit_eV": 0.0, "magnetic_order": "antiferromagnetic"}, "notes_on_the_results": {"notes": ["The remaining notes are on the crystal's structure and ground state.", "Another structure of this formula, one from the Materials Project in space group P-3m1, lies 152 meV per atom below the crystal.", "In its magnetic order, a distortion strains the crystal by up to 0.8% and shifts atoms by up to 0.04 Å, which is averaged out in the structure that is given."]}, "run_times": {"this_property": ["HSE06 single point with band energies (12 atoms, 64 k-points, bands at 5 k-points, spin-polarised): 90 s on 16 vCPUs (Intel Xeon).", "PBEsol+U single point, 4 runs (12 atoms, 8 k-points, spin-polarised): 6 to 8 s each on 4 vCPUs (Intel Xeon), summing to 30 s.", "PBEsol+U search for the lowest filling of the orbitals (12 atoms, 8 k-points, spin-polarised, light settings): 11 s on 4 vCPUs (Intel Xeon).", "HSE06 single point (12 atoms, 64 k-points, spin-polarised): 43 s on 16 vCPUs (AMD EPYC).", "Together these used 38 vCPU-minutes."]}}